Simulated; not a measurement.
{"material": "amorphous Ti₈₀Nb₂₀ oxide", "nominal_atomic_percent": {"Nb": 6.45, "O": 67.74, "Ti": 25.81}, "how_its_cells_were_made": "The learned potential PET-MAD-S 1.6 cooled 6 melts of about 98 atoms (starting temperature 2800 to 3300 K) at 62 to 73 K/ps, with its pressure corrected to DFT's, to 45% of their starting temperature, and then to 300 K in a few ps. VASP, in r²SCAN+rVV10 without spin, then relaxed each glass's atoms and volume at 0 K. Springs kept the hot anions from pairing. So fast a quench leaves more disorder than a real glass has, and the composition may really crystallise or unmix.", "cell": "Number 3 of 5. One cell's values scatter about the glass's.", "atoms_in_the_cell": {"Nb": 6, "O": 65, "Ti": 25}, "structure": {"method": "A learned potential's quench, last relaxed in r²SCAN+rVV10 by our DFT code.", "cubic_cell_side_angstrom": 10.48, "positions_angstrom": {"Nb": [[4.65, 3.47, 3.51], [6.79, 3.44, 6.33], [1.29, 3.53, 5.0], [2.79, 7.6, 8.15], [6.66, 2.12, 9.24], [6.43, 9.54, 4.14]], "O": [[1.84, 5.49, 4.64], [3.45, 9.83, 1.41], [0.78, 4.96, 0.56], [8.45, 2.32, 2.34], [10.35, 3.06, 3.9], [9.64, 8.61, 8.38], [5.35, 2.86, 5.09], [6.79, 6.5, 1.61], [3.39, 7.18, 10.41], [7.01, 7.51, 7.55], [4.55, 1.9, 2.32], [8.91, 4.92, 1.4], [10.12, 5.59, 3.52], [2.61, 1.23, 8.79], [9.89, 5.57, 8.75], [0.64, 3.39, 8.89], [3.32, 3.89, 9.76], [9.61, 0.16, 2.88], [1.35, 2.09, 6.18], [1.79, 9.01, 8.81], [8.04, 3.3, 4.81], [0.36, 7.64, 0.28], [4.47, 7.23, 2.42], [2.54, 8.1, 4.12], [1.87, 6.46, 2.05], [9.11, 6.71, 6.31], [0.21, 0.68, 8.52], [7.78, 2.55, 7.63], [5.93, 8.45, 0.1], [5.34, 3.4, 7.86], [6.81, 9.19, 2.38], [6.05, 0.67, 7.98], [2.2, 5.82, 8.94], [1.86, 0.21, 3.68], [2.64, 4.25, 6.94], [3.66, 4.4, 1.62], [10.41, 8.12, 4.46], [1.24, 6.85, 6.95], [7.76, 8.84, 5.3], [2.4, 1.87, 0.97], [7.96, 3.95, 9.76], [9.08, 7.55, 2.07], [8.83, 9.58, 0.37], [4.5, 6.37, 7.93], [7.84, 7.08, 9.85], [1.33, 9.75, 5.98], [3.48, 8.11, 6.45], [6.28, 4.28, 2.6], [4.45, 8.84, 8.68], [5.89, 3.27, 0.3], [0.1, 4.62, 6.17], [2.8, 3.05, 3.9], [4.44, 5.32, 4.08], [0.54, 0.19, 0.53], [4.83, 1.33, 9.95], [4.58, 10.0, 4.26], [5.73, 5.65, 9.89], [3.49, 0.26, 6.75], [5.85, 7.51, 4.58], [7.08, 0.81, 4.34], [10.09, 2.43, 0.4], [6.81, 5.21, 6.44], [7.69, 5.85, 4.09], [9.7, 0.62, 5.31], [7.75, 1.25, 10.36]], "Ti": [[7.77, 8.21, 1.0], [3.96, 4.58, 8.12], [6.03, 6.16, 3.22], [5.88, 7.29, 9.03], [0.2, 9.94, 4.35], [4.09, 2.74, 0.51], [1.09, 1.62, 9.84], [1.57, 0.64, 7.24], [0.95, 4.89, 7.79], [4.34, 8.3, 0.99], [2.96, 6.53, 3.53], [0.12, 9.15, 9.89], [0.29, 6.6, 5.36], [6.89, 4.86, 0.59], [8.78, 4.39, 3.31], [8.72, 1.57, 4.06], [7.35, 7.06, 5.68], [9.77, 4.11, 10.11], [9.21, 0.93, 1.18], [8.84, 7.09, 8.24], [4.39, 0.21, 8.41], [2.97, 0.77, 2.35], [3.12, 9.45, 5.32], [10.39, 6.38, 1.73], [2.58, 5.45, 0.46]]}}, "density": {"method": "The volume that VASP's r²SCAN+rVV10 gave after the learned potential's quench.", "known_error": "It was 4% from the measured density (root mean square) in 45 oxide glasses and dense films.", "g_per_cm3": 4.03}, "thermal_conductivity": {"method": "Calculated by the harmonic theory of Allen and Feldman, in r²SCAN+rVV10 without spin, by our plane-wave PAW DFT code. That relaxed the cell's atoms again at its volume, to 0.003 eV/Å, and found its force constants by perturbation theory, at 500 eV and Γ. They were interpolated to 4×4×4 wavevectors, with the long-ranged forces of the Born charges. A mode's diffusivity sums its couplings to the others by the heat flux, and we gave that sum's delta function a Gaussian's standard deviation of 1.3 meV, which is four spacings of the lower half of the modes. The modes have Bose–Einstein statistics, and the structure is frozen at every temperature. Anharmonicity, the long free paths of sound waves, any electrons' heat and a film's interfaces are left out.", "known_error": "It usually reads low, and it failed its check on films. For about 55 bulk oxide glasses at room temperature, it gave a median 0.8 of the measured value, and 0.65 to 1.1 for eight in ten. About a quarter of those were measured as diffusivities, which we multiplied by our own heat capacities. For 19 oxide and nitride films the median was 0.8 too, but that range was 0.5 to 1.6, and it predicted the changes between one laboratory's films no better than assuming none. In–Zn and In–Ga–Zn oxides read 0.45 to 0.75, and no oxide of Hf or Zr could be checked. Other temperatures are nearly unchecked, and the cold values can be much lower still, as Si₃N₄'s was at 100 K.", "at_300_k_w_per_m_k": 1.06, "along_x_y_and_z_at_300_k_w_per_m_k": [1.08, 1.01, 1.08], "by_temperature_w_per_m_k": {"100 K": 0.472, "150 K": 0.693, "200 K": 0.855, "250 K": 0.972, "300 K": 1.06, "400 K": 1.16, "500 K": 1.22, "600 K": 1.26}}, "dielectric_response": {"method": "Perturbation theory in r²SCAN+rVV10 by our DFT code, on a shifted 2×2×2 mesh, with the ions' part from the harmonic modes at Γ. One soft mode can dominate that part in a cell.", "known_error": "These weren't themselves checked against measurements. In 356 oxide cells both constants were a median 2% above those of a method in VASP, whose static constant erred by about 25% against measured oxides. That one was 1.6 to 1.8 times too high for five of nine films with much La or Zr, and only 0.4 to 0.6 of the four highest measured constants, those of Nb₂O₅, SrTa₂O₆, LaLuO₃ and a bismuth borate.", "electronic_dielectric_constant": 5.33, "static_dielectric_constant": 28.8, "mean_born_charges_e": {"Nb": 6.41, "O": -2.62, "Ti": 5.26}}, "notes_on_the_results": {"remarks": ["One melt gave no relaxation. The relaxation stalled."]}, "run_times": ["r²SCAN+rVV10 relaxation, perturbation theory with a field and Allen–Feldman sums in our DFT code (96 atoms): 436 s on 16 vCPUs (AMD EPYC)."]}